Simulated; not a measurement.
{"formula": "BaSc2Te4", "space_group": "Pnma", "property": "point defect", "of": {"defect": "K on Ba's site"}, "method": {"name": "r²SCAN+rVV10 supercell at one k-point, searched from several starting structures in PBEsol, corrected for its size, and set against HSE06's band edges", "program": "VASP 6.6.1, with our DFT code for the band edges and the permittivity, and pydefect 0.10.1 for the correction", "known_error": "Twenty-four acceptors' levels were 0.26 eV from measured ones on average, and mostly too deep; formation energies were 0.5 eV off for Schottky and Frenkel pairs, nearly all in halides, and a like calculation of neutral oxygen vacancies was 0.8 eV off."}, "notes": ["Charges from +1 to −1 were calculated, in a supercell of 84 atoms whose images lie 12.9 Å apart. There, at one mean-value k-point, away from Γ, VASP relaxed eight defect structures with PBEsol, and then, with r²SCAN+rVV10, the best at each charge that the defect held. A relaxation stops, often at its first step in the second functional, once it is predicted to gain under 4 meV more in the first or 8 meV in the second, and that gain is counted. One that runs out of steps may have up to 50 meV left. The size correction (after Kumagai and Oba) uses a static permittivity of 16 to 20 by axis.", "Only the nearest neighbours are listed, so longer bonds may be left out.", "The remaining notes are on the crystal's structure and ground state.", "Without spin–orbit coupling, a narrow gap in r²SCAN+rVV10 of a compound of Sb, Te, Hg or Tl can be too wide as well as too narrow.", "With spin–orbit coupling a gap in r²SCAN+rVV10 is usually too narrow, so it needn't be nearer the real one than the gap without."], "caution": "The crystal's structure or ground state is in some doubt; see the notes after the results.", "structure": {"cell": {"a": 13.349, "b": 4.284, "c": 15.595}, "sites": [["Ba", "4c", 0.2374, 0.25, 0.1718], ["Sc", "4c", 0.0561, 0.25, 0.3904], ["Sc", "4c", 0.0804, 0.25, 0.9035], ["Te", "4c", 0.0882, 0.25, 0.5738], ["Te", "4c", 0.297, 0.25, 0.8502], ["Te", "4c", 0.3781, 0.25, 0.5264], ["Te", "4c", 0.4716, 0.25, 0.2845]], "relaxed_in": "r²SCAN+rVV10", "starting_structure": "a calculated one from the Materials Project"}, "values": {"host_band_gap_eV": 1.04, "stable_charges": [0, -1], "transition_levels": [{"charges": "0/-1", "above_valence_band_eV": 0.02, "below_conduction_band_eV": 1.02, "kind": "shallow acceptor"}], "formation_energy_with_fermi_level_at_valence_band_top_eV": {"0": 0.25, "-1": 0.27}, "formation_energy_with_fermi_level_in_mid_gap_eV": -0.25, "growth_for_these_energies": {"favours_the_defect": "most", "chemical_potentials_from_elements_at_0_K_eV": {"K": -2.33, "Ba": -4.45}, "in_equilibrium_with": ["elemental Te", "solid Sc₂Te₃ from the Materials Project", "solid KScTe₂ (structure by analogy)"]}}, "ground_state": {"method": "r²SCAN+rVV10", "program": "our DFT code", "energy_above_hull_meV_per_atom": 0, "magnetic_order": "none"}, "notes_on_the_results": {"notes": ["Aligned by the mean electrostatic potential, HSE06's valence-band top lies 0.18 eV below r²SCAN+rVV10's, and its conduction-band bottom 0.20 eV above r²SCAN+rVV10's, whose gap is 0.65 eV with the supercell's settings. These values leave out spin–orbit coupling, which narrows the ground state's gap by 0.22 eV. Unless it is said below, a deep level stays put while those edges move, so its depth changes by that edge's shift.", "The level (0/−1) is shallow: no deeper state of its hole was found by a search that began in PBEsol, and a hydrogen-like model with a calculated band mass of 0.45 free-electron masses binds it by roughly 0.019 eV.", "At a charge of −1, it has 8 Te at 3.50 to 3.60 Å, 1 Sc at 4.10 Å and 2 Ba at 4.22 Å, where Ba had 8 Te at 3.48 to 3.61 Å, 1 Sc at 4.18 Å and 2 Ba at 4.28 Å.", "With the Fermi level less than 0.77 eV below the conduction-band bottom its energy is below zero, so it would form until it had pushed the Fermi level back.", "The remaining notes are on the crystal's structure and ground state.", "The ground state's band edges weren't searched for again with spin–orbit coupling, so its gap with that may be too wide."]}, "run_times": {"this_property": ["Our DFT code, r²SCAN single point, 2 runs (28 atoms): 23 s (12 k-points) and 91 s (60 k-points) on 4 vCPUs (Intel Xeon).", "Our DFT code, r²SCAN single point with band energies (28 atoms, 24 k-points, bands at 63 k-points): 4 s on one H100 GPU.", "Our DFT code, r²SCAN single point with band energies (28 atoms, 24 k-points, bands at 4 k-points): 67 s on 4 vCPUs (Intel Xeon Platinum 8375C).", "Our DFT code, HSE06 single point with band energies (28 atoms, 10 k-points, bands at 1 k-point): 4.8 min on 32 vCPUs (AMD EPYC).", "Our DFT code, r²SCAN single point with band energies (28 atoms, 24 k-points, bands at 4 k-points): 16 s on 16 vCPUs (AMD EPYC).", "Our DFT code, r²SCAN DFPT Γ-point phonons, permittivity and Born charges with their ground state (28 atoms, 60 k-points, further k-points of its own for the field's response): 9.6 min on 16 vCPUs (AMD EPYC).", "pydefect, finite-size charge corrections, 7 runs: 2 to 3 s each on 4 vCPUs (Intel Xeon), summing to 19 s.", "Its runs, timed or not, include those on the perfect crystal, and any on an element, but not those behind its hull of competing phases."]}}